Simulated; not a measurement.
{"series": "A vacancy of O at the interface, for amorphous ZrO₂ between electrodes, by the electrode", "what_changes": "the electrode", "about": "These values are gathered from the members' own records, and the series may have further members that aren't given here. A pair of members is compared in the methods that have both. The methods disagree on it if two put it in opposite orders, each by more than any stated margin, and it's otherwise too close to tell if one is within that margin. Signs are counted likewise. A percentage is null where the mean size is within the margin. Agreement between methods doesn't show that they're right.", "quantities": [{"quantity": "the formation energy at the electrode's Fermi level, with atoms from their elements, in eV", "methods_and_checks": ["Plane-wave PAW DFT, with waves that fade out about a cutoff of 510 eV and end at 561, a shifted 2×2×1 k-mesh and 0.2 eV of Gaussian smearing, extrapolated to none. The meta-GGA r²SCAN relaxed all the atoms, and so did the screened hybrid HSE06 for a defect that was put over 3.5 Å into the oxide. The other values, with the meta-GGA LAK's and the GGA PBEsol's, are single points on r²SCAN's structures. Each functional's last run had a search for lower electronic states, and a free spin unless a note says otherwise. A hybrid gives the oxide the widest gap of these, and is the least suited to the metal. Against 10 measured barriers for electrons, in stacks with stoichiometric interfaces, HSE06 was 1.34 eV off on average (42% of their size), mostly too low. That failed our check, as it did no better between like cases than predicting no change. Against 8 measured barriers for electrons, in stacks with oxidised interfaces, HSE06 was 0.80 eV off on average (25% of their size), mostly too low. That failed our check, as it did no better between like cases than predicting no change. A defect's shift of the barrier had the measured sign in 9 of 9 cases in HSE06, as a median over sites, though 7 of those medians were under 0.1 eV. No formation energy or size of a shift was checked. The members also differ in their sites' own bonding. Each stack has its own density, of 6 to 11 × 10¹³ defects per cm², and no energy is corrected to a lone defect."], "members": [{"member": "Pt(111), 2.1 Å from the electrode's outer plane at interface 1, where O203 had three Zr and one Pt", "note": "In r²SCAN the bonding also changed over 5 Å from the defect (Zr102–O140, Zr167–O173, Pt68–O80 and Zr84–O114), which is particular to this model, and the bands' shifts include that dipole. With a free spin HSE06 makes a false magnet of this electrode (0.48 μB on its average atom), so its values here have no spin. With a free spin LAK makes a false magnet of this electrode (0.45 μB on its average atom), so its values here have no spin. In r²SCAN this glass's bands lie about 0.5 eV higher in its middle than near its faces, which a charged defect feels, and which the given edges average out.", "HSE06": 1.54, "LAK": 1.92, "r²SCAN": 2.01, "PBEsol": 1.98}, {"member": "Pt(111), 2.1 Å from the electrode's outer plane at interface 2, where O143 had three Zr and one Pt", "note": "In r²SCAN the bonding also changed over 5 Å from the defect (5 bonds), which is particular to this model, and the bands' shifts include that dipole. With a free spin HSE06 makes a false magnet of this electrode (0.48 μB on its average atom), so its values here have no spin. With a free spin LAK makes a false magnet of this electrode (0.45 μB on its average atom), so its values here have no spin. In r²SCAN this glass's bands lie about 0.5 eV higher in its middle than near its faces, which a charged defect feels, and which the given edges average out.", "HSE06": 2.23, "LAK": 2.41, "r²SCAN": 2.59, "PBEsol": 2.61}, {"member": "TiN(001) with 5.2 more O per nm², 1.9 Å from the electrode's outer plane at interface 1, where O202 had two Zr and one Ti", "note": "It's only metastable here: a relaxation in which the vacancy hopped or its surroundings rebonded gave a lower formation energy, of about 3.15 eV in r²SCAN. In r²SCAN the bonding also changed over 5 Å from the defect (Zr140–O268), which is particular to this model, and the bands' shifts include that dipole.", "HSE06": 5.5, "LAK": 5.7, "r²SCAN": 5.58, "PBEsol": 5.09}, {"member": "TiN(001) with 5.2 more O per nm², 2.0 Å from the electrode's outer plane at interface 2, where O298 had two Zr and one Ti", "note": "In every relaxation with r²SCAN the vacancy hopped or its surroundings rebonded, so those values are of what it became. The place, bonds and peaks given are the first site's, and it may now lie several Å from there. In r²SCAN O276 has left its site, 2.0 Å from the electrode's outer plane at interface 2, for a place 2.1 Å away and 2.0 Å from the electrode's outer plane at interface 2. So the values are of the defect together with that rearrangement. In r²SCAN the bonding also changed over 5 Å from the defect (9 bonds), which is particular to this model, and the bands' shifts include that dipole. Atoms there moved by up to 0.8 Å, so in another cell the energy could differ by half an eV or more.", "HSE06": 1.31, "LAK": 1.75, "r²SCAN": 1.66, "PBEsol": 1.37}, {"member": "TiN(001), 2.0 Å from the electrode's outer plane at interface 1, where O247 had three Zr and one Ti", "note": "In HSE06, LAK, r²SCAN and PBEsol the oxide's inner atoms hold a little charge at the Fermi level, in the tails of the electrode's states or in states of their own. In HSE06 the spins of far atoms differ from the clean stack's, which adds noise to that energy. ", "HSE06": 5.36, "LAK": 5.57, "r²SCAN": 5.62, "PBEsol": 5.29}, {"member": "TiN(001), 2.3 Å from the electrode's outer plane at interface 2, where O156 had three Zr and one Ti", "note": "In r²SCAN N9 has left its own site and taken the O's, so the values include that move, and the vacancy is no longer at the place given. The barrier's shift is this form's, and not the defect's in general. In r²SCAN another form, in which no atom has left its site, is 0.83 eV higher, and at this cell's density shifts it by −0.01 eV instead of −0.28. In HSE06, LAK, r²SCAN and PBEsol the oxide's inner atoms hold a little charge at the Fermi level, in the tails of the electrode's states or in states of their own. ", "HSE06": 5.0, "LAK": 5.5, "r²SCAN": 5.52, "PBEsol": 5.22}], "agreement": {"margin": 0.05, "all methods": {"on_each_member's_sign": {"agree": 6, "disagree": 0}, "on_each_pair's_order": {"agree": 13, "disagree": 2}}, "LAK against HSE06": {"on_each_member's_sign": {"agree": 6, "disagree": 0}, "on_each_pair's_order": {"agree": 15, "disagree": 0}, "mean_difference": 0.318, "mean_absolute_difference_as_percent_of_the_mean_size": 9.1, "mean_absolute_difference_in_changes_between_members_as_percent_of_their_mean_size": 7.1}, "r²SCAN against HSE06": {"on_each_member's_sign": {"agree": 6, "disagree": 0}, "on_each_pair's_order": {"agree": 14, "disagree": 0, "too_close_to_tell": 1}, "mean_difference": 0.34, "mean_absolute_difference_as_percent_of_the_mean_size": 9.7, "mean_absolute_difference_in_changes_between_members_as_percent_of_their_mean_size": 8.1}, "PBEsol against HSE06": {"on_each_member's_sign": {"agree": 6, "disagree": 0}, "on_each_pair's_order": {"agree": 13, "disagree": 2}, "mean_difference": 0.103, "mean_absolute_difference_as_percent_of_the_mean_size": 7.5, "mean_absolute_difference_in_changes_between_members_as_percent_of_their_mean_size": 16.4}}}, {"quantity": "the shift of the electron barrier at the nearer interface, scaled in proportion to 10¹⁴ defects per cm², in eV", "methods_and_checks": ["Plane-wave PAW DFT, with waves that fade out about a cutoff of 510 eV and end at 561, a shifted 2×2×1 k-mesh and 0.2 eV of Gaussian smearing, extrapolated to none. The meta-GGA r²SCAN relaxed all the atoms, and so did the screened hybrid HSE06 for a defect that was put over 3.5 Å into the oxide. The other values, with the meta-GGA LAK's and the GGA PBEsol's, are single points on r²SCAN's structures. Each functional's last run had a search for lower electronic states, and a free spin unless a note says otherwise. A hybrid gives the oxide the widest gap of these, and is the least suited to the metal. Against 10 measured barriers for electrons, in stacks with stoichiometric interfaces, HSE06 was 1.34 eV off on average (42% of their size), mostly too low. That failed our check, as it did no better between like cases than predicting no change. Against 8 measured barriers for electrons, in stacks with oxidised interfaces, HSE06 was 0.80 eV off on average (25% of their size), mostly too low. That failed our check, as it did no better between like cases than predicting no change. A defect's shift of the barrier had the measured sign in 9 of 9 cases in HSE06, as a median over sites, though 7 of those medians were under 0.1 eV. No formation energy or size of a shift was checked. The members also differ in their sites' own bonding. Each stack has its own density, of 6 to 11 × 10¹³ defects per cm², and no energy is corrected to a lone defect."], "members": [{"member": "Pt(111), 2.1 Å from the electrode's outer plane at interface 1, where O203 had three Zr and one Pt", "note": "In r²SCAN the bonding also changed over 5 Å from the defect (Zr102–O140, Zr167–O173, Pt68–O80 and Zr84–O114), which is particular to this model, and the bands' shifts include that dipole. With a free spin HSE06 makes a false magnet of this electrode (0.48 μB on its average atom), so its values here have no spin. With a free spin LAK makes a false magnet of this electrode (0.45 μB on its average atom), so its values here have no spin. In r²SCAN this glass's bands lie about 0.5 eV higher in its middle than near its faces, which a charged defect feels, and which the given edges average out.", "LAK": -0.28, "r²SCAN": -0.28, "PBEsol": -0.25}, {"member": "Pt(111), 2.1 Å from the electrode's outer plane at interface 2, where O143 had three Zr and one Pt", "note": "In r²SCAN the bonding also changed over 5 Å from the defect (5 bonds), which is particular to this model, and the bands' shifts include that dipole. With a free spin HSE06 makes a false magnet of this electrode (0.48 μB on its average atom), so its values here have no spin. With a free spin LAK makes a false magnet of this electrode (0.45 μB on its average atom), so its values here have no spin. In r²SCAN this glass's bands lie about 0.5 eV higher in its middle than near its faces, which a charged defect feels, and which the given edges average out.", "HSE06": -0.17, "LAK": -0.15, "r²SCAN": -0.15, "PBEsol": -0.14}, {"member": "TiN(001) with 5.2 more O per nm², 1.9 Å from the electrode's outer plane at interface 1, where O202 had two Zr and one Ti", "note": "It's only metastable here: a relaxation in which the vacancy hopped or its surroundings rebonded gave a lower formation energy, of about 3.15 eV in r²SCAN. In r²SCAN the bonding also changed over 5 Å from the defect (Zr140–O268), which is particular to this model, and the bands' shifts include that dipole.", "HSE06": -0.28, "LAK": -0.23, "r²SCAN": -0.23, "PBEsol": -0.21}, {"member": "TiN(001), 2.0 Å from the electrode's outer plane at interface 1, where O247 had three Zr and one Ti", "note": "In HSE06, LAK, r²SCAN and PBEsol the oxide's inner atoms hold a little charge at the Fermi level, in the tails of the electrode's states or in states of their own. In HSE06 the spins of far atoms differ from the clean stack's, which adds noise to that energy. ", "HSE06": -0.14, "LAK": -0.08, "r²SCAN": -0.1, "PBEsol": -0.1}, {"member": "TiN(001), 2.3 Å from the electrode's outer plane at interface 2, where O156 had three Zr and one Ti", "note": "In r²SCAN N9 has left its own site and taken the O's, so the values include that move, and the vacancy is no longer at the place given. The barrier's shift is this form's, and not the defect's in general. In r²SCAN another form, in which no atom has left its site, is 0.83 eV higher, and at this cell's density shifts it by −0.01 eV instead of −0.28. In HSE06, LAK, r²SCAN and PBEsol the oxide's inner atoms hold a little charge at the Fermi level, in the tails of the electrode's states or in states of their own. ", "PBEsol": -0.3}]}, {"quantity": "the energy of moving that O atom to a place between the electrode's inner atoms, in eV", "methods_and_checks": ["Plane-wave PAW DFT, with waves that fade out about a cutoff of 510 eV and end at 561, a shifted 2×2×1 k-mesh and 0.2 eV of Gaussian smearing, extrapolated to none. The meta-GGA r²SCAN relaxed all the atoms, and so did the screened hybrid HSE06 for a defect that was put over 3.5 Å into the oxide. The other values, with the meta-GGA LAK's and the GGA PBEsol's, are single points on r²SCAN's structures. Each functional's last run had a search for lower electronic states, and a free spin unless a note says otherwise. A hybrid gives the oxide the widest gap of these, and is the least suited to the metal. Against 10 measured barriers for electrons, in stacks with stoichiometric interfaces, HSE06 was 1.34 eV off on average (42% of their size), mostly too low. That failed our check, as it did no better between like cases than predicting no change. Against 8 measured barriers for electrons, in stacks with oxidised interfaces, HSE06 was 0.80 eV off on average (25% of their size), mostly too low. That failed our check, as it did no better between like cases than predicting no change. A defect's shift of the barrier had the measured sign in 9 of 9 cases in HSE06, as a median over sites, though 7 of those medians were under 0.1 eV. No formation energy or size of a shift was checked. The members also differ in their sites' own bonding. Each stack has its own density, of 6 to 11 × 10¹³ defects per cm², and no energy is corrected to a lone defect."], "members": [{"member": "Pt(111), 2.1 Å from the electrode's outer plane at interface 1, where O203 had three Zr and one Pt", "note": "In r²SCAN the bonding also changed over 5 Å from the defect (Zr102–O140, Zr167–O173, Pt68–O80 and Zr84–O114), which is particular to this model, and the bands' shifts include that dipole. With a free spin HSE06 makes a false magnet of this electrode (0.48 μB on its average atom), so its values here have no spin. With a free spin LAK makes a false magnet of this electrode (0.45 μB on its average atom), so its values here have no spin. In r²SCAN this glass's bands lie about 0.5 eV higher in its middle than near its faces, which a charged defect feels, and which the given edges average out.", "HSE06": 2.43, "LAK": 2.82, "r²SCAN": 2.92, "PBEsol": 3.05}, {"member": "Pt(111), 2.1 Å from the electrode's outer plane at interface 2, where O143 had three Zr and one Pt", "note": "In r²SCAN the bonding also changed over 5 Å from the defect (5 bonds), which is particular to this model, and the bands' shifts include that dipole. With a free spin HSE06 makes a false magnet of this electrode (0.48 μB on its average atom), so its values here have no spin. With a free spin LAK makes a false magnet of this electrode (0.45 μB on its average atom), so its values here have no spin. In r²SCAN this glass's bands lie about 0.5 eV higher in its middle than near its faces, which a charged defect feels, and which the given edges average out.", "HSE06": 3.12, "LAK": 3.31, "r²SCAN": 3.5, "PBEsol": 3.68}, {"member": "TiN(001), 2.0 Å from the electrode's outer plane at interface 1, where O247 had three Zr and one Ti", "note": "In HSE06, LAK, r²SCAN and PBEsol the oxide's inner atoms hold a little charge at the Fermi level, in the tails of the electrode's states or in states of their own. In HSE06 the spins of far atoms differ from the clean stack's, which adds noise to that energy. ", "HSE06": 6.93, "LAK": 7.53, "r²SCAN": 7.24, "PBEsol": 6.84}, {"member": "TiN(001), 2.3 Å from the electrode's outer plane at interface 2, where O156 had three Zr and one Ti", "note": "In r²SCAN N9 has left its own site and taken the O's, so the values include that move, and the vacancy is no longer at the place given. The barrier's shift is this form's, and not the defect's in general. In r²SCAN another form, in which no atom has left its site, is 0.83 eV higher, and at this cell's density shifts it by −0.01 eV instead of −0.28. In HSE06, LAK, r²SCAN and PBEsol the oxide's inner atoms hold a little charge at the Fermi level, in the tails of the electrode's states or in states of their own. ", "HSE06": 6.57, "LAK": 7.46, "r²SCAN": 7.14, "PBEsol": 6.77}], "agreement": {"margin": 0.05, "all methods": {"on_each_member's_sign": {"agree": 4, "disagree": 0}, "on_each_pair's_order": {"agree": 6, "disagree": 0}}, "LAK against HSE06": {"on_each_member's_sign": {"agree": 4, "disagree": 0}, "on_each_pair's_order": {"agree": 6, "disagree": 0}, "mean_difference": 0.517, "mean_absolute_difference_as_percent_of_the_mean_size": 10.9, "mean_absolute_difference_in_changes_between_members_as_percent_of_their_mean_size": 13.6}, "r²SCAN against HSE06": {"on_each_member's_sign": {"agree": 4, "disagree": 0}, "on_each_pair's_order": {"agree": 6, "disagree": 0}, "mean_difference": 0.437, "mean_absolute_difference_as_percent_of_the_mean_size": 9.2, "mean_absolute_difference_in_changes_between_members_as_percent_of_their_mean_size": 5.3}, "PBEsol against HSE06": {"on_each_member's_sign": {"agree": 4, "disagree": 0}, "on_each_pair's_order": {"agree": 6, "disagree": 0}, "mean_difference": 0.322, "mean_absolute_difference_as_percent_of_the_mean_size": 7.7, "mean_absolute_difference_in_changes_between_members_as_percent_of_their_mean_size": 14.7}}}, {"quantity": "the energy of moving that O atom to a place on an inner site of the electrode's N, which is pushed towards the interface or into it, in eV", "methods_and_checks": ["Plane-wave PAW DFT, with waves that fade out about a cutoff of 510 eV and end at 561, a shifted 2×2×1 k-mesh and 0.2 eV of Gaussian smearing, extrapolated to none. The meta-GGA r²SCAN relaxed all the atoms, and so did the screened hybrid HSE06 for a defect that was put over 3.5 Å into the oxide. The other values, with the meta-GGA LAK's and the GGA PBEsol's, are single points on r²SCAN's structures. Each functional's last run had a search for lower electronic states, and a free spin unless a note says otherwise. A hybrid gives the oxide the widest gap of these, and is the least suited to the metal. Against 10 measured barriers for electrons, in stacks with stoichiometric interfaces, HSE06 was 1.34 eV off on average (42% of their size), mostly too low. That failed our check, as it did no better between like cases than predicting no change. Against 8 measured barriers for electrons, in stacks with oxidised interfaces, HSE06 was 0.80 eV off on average (25% of their size), mostly too low. That failed our check, as it did no better between like cases than predicting no change. A defect's shift of the barrier had the measured sign in 9 of 9 cases in HSE06, as a median over sites, though 7 of those medians were under 0.1 eV. No formation energy or size of a shift was checked. The members also differ in their sites' own bonding. Each stack has its own density, of 6 to 11 × 10¹³ defects per cm², and no energy is corrected to a lone defect."], "members": [{"member": "TiN(001) with 5.2 more O per nm², 1.9 Å from the electrode's outer plane at interface 1, where O202 had two Zr and one Ti", "note": "It's only metastable here: a relaxation in which the vacancy hopped or its surroundings rebonded gave a lower formation energy, of about 3.15 eV in r²SCAN. In r²SCAN the bonding also changed over 5 Å from the defect (Zr140–O268), which is particular to this model, and the bands' shifts include that dipole.", "HSE06": 5.33, "LAK": 5.74, "r²SCAN": 5.38, "PBEsol": 4.67}, {"member": "TiN(001) with 5.2 more O per nm², 2.0 Å from the electrode's outer plane at interface 2, where O298 had two Zr and one Ti", "note": "In every relaxation with r²SCAN the vacancy hopped or its surroundings rebonded, so those values are of what it became. The place, bonds and peaks given are the first site's, and it may now lie several Å from there. In r²SCAN O276 has left its site, 2.0 Å from the electrode's outer plane at interface 2, for a place 2.1 Å away and 2.0 Å from the electrode's outer plane at interface 2. So the values are of the defect together with that rearrangement. In r²SCAN the bonding also changed over 5 Å from the defect (9 bonds), which is particular to this model, and the bands' shifts include that dipole. Atoms there moved by up to 0.8 Å, so in another cell the energy could differ by half an eV or more.", "HSE06": 1.14, "LAK": 1.79, "r²SCAN": 1.47, "PBEsol": 0.95}], "agreement": {"margin": 0.05, "all methods": {"on_each_member's_sign": {"agree": 2, "disagree": 0}, "on_each_pair's_order": {"agree": 1, "disagree": 0}}, "LAK against HSE06": {"on_each_member's_sign": {"agree": 2, "disagree": 0}, "on_each_pair's_order": {"agree": 1, "disagree": 0}, "mean_difference": 0.53, "mean_absolute_difference_as_percent_of_the_mean_size": 16.4, "mean_absolute_difference_in_changes_between_members_as_percent_of_their_mean_size": 5.7}, "r²SCAN against HSE06": {"on_each_member's_sign": {"agree": 2, "disagree": 0}, "on_each_pair's_order": {"agree": 1, "disagree": 0}, "mean_difference": 0.19, "mean_absolute_difference_as_percent_of_the_mean_size": 5.9, "mean_absolute_difference_in_changes_between_members_as_percent_of_their_mean_size": 6.7}, "PBEsol against HSE06": {"on_each_member's_sign": {"agree": 2, "disagree": 0}, "on_each_pair's_order": {"agree": 1, "disagree": 0}, "mean_difference": -0.425, "mean_absolute_difference_as_percent_of_the_mean_size": 13.1, "mean_absolute_difference_in_changes_between_members_as_percent_of_their_mean_size": 11.2}}}, {"quantity": "the energy of moving that O atom to a place in a vacancy of N that the electrode already has, in eV"}]}